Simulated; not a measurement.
{"formula": "RbBe2AsH2", "space_group": "Cmcm", "property": "relaxed structure and formation energy", "method": {"name": "r²SCAN", "program": "dft", "known_error": "On compounds other than oxides and halides in our tests, it missed measured formation enthalpies by 0.06 eV per atom and volumes by 1.6% on average. Its competing phases and elements may have used any of our builds. Put on one zero, their energies agreed within 0.13 meV per atom in nine of ten, but about one magnetic run in fifty ended in another state."}, "notes": ["A learned potential took the relaxation's first steps, and DFT finished it. No distortion of lower symmetry was looked for, except any that an order of spins or orbitals brings, so the crystal may be unstable against one.", "The hull is built from a list of measured and predicted phases of these elements, in the same method. Most of those were relaxed by a learned potential and then loosely by DFT, which in a few left the potential's cell as it was.", "The formation energy leaves out zero-point energy, which matters with so much hydrogen.", "The formation energy is relative to bcc Rb, hcp Be, black As (not its usual form) and H₂ molecules.", "Our list of phases has no other structure of this formula, so none was compared.", "The gap in r²SCAN is typically 20 to 30% too narrow, by our tests."], "values": {"formation_energy_eV_per_atom": -0.398, "energy_above_hull_meV_per_atom": 0, "cohesive_energy_eV_per_atom": 3.05, "band_gap_eV": 2.72, "gap_is_direct": false, "least_direct_gap_eV": 2.88, "density_g_per_cm3": 2.93, "volume_Å3_per_atom": 17.06, "magnetic_order": "none", "dimensions_of_bonding": 3, "is_polar": false, "nearest_neighbours_Å": {"Be–H": 1.52, "Be–As": 2.26, "Rb–H": 3.16}, "neighbours": {"Rb": "6 H (2 at 3.16 and 4 at 3.17 Å), 4 As (2 at 3.44 and 2 at 3.66 Å) and 4 Be at 3.47 Å", "Be": "2 H at 1.52 Å (108° apart), 2 Be at 2.20 Å and 2 As at 2.26 Å [BeH₂As₂ tetrahedron, angles 102 to 117°]", "As": "4 Be at 2.26 Å and 4 Rb (2 at 3.44 and 2 at 3.66 Å)", "H": "2 Be at 1.52 Å (93° apart) and 3 Rb (1 at 3.16 and 2 at 3.17 Å)"}, "lowest_mixture_of_other_formulas": [{"formula": "RbBeH3", "space_group": "P2_1/c", "share_of_atoms": 0.556, "formation_energy_eV_per_atom": -0.318, "structure_is_by_analogy": true}, {"formula": "RbBe4As3", "space_group": "P4/mmm", "share_of_atoms": 0.444, "formation_energy_eV_per_atom": -0.355, "structure_is_by_analogy": true}], "energy_above_that_mixture_meV_per_atom": -64}, "structure": {"cell": {"a": 7.211, "b": 12.897, "c": 4.403}, "sites": [["Rb", "4c", 0, 0.1717, 0.25], ["Be", "8e", 0.3371, 0, 0], ["As", "4c", 0, 0.6233, 0.25], ["H", "8g", 0.2136, 0.9581, 0.25]], "relaxed_in": "r²SCAN", "before_relaxation": {"source": "a calculated one from the Alexandria database", "space_group": "Cmcm", "cell": {"a": 7.244, "b": 13.026, "c": 4.404}, "sites": [["Rb", "4c", 0, 0.1719, 0.25], ["Be", "8e", 0.3387, 0, 0], ["As", "4c", 0, 0.624, 0.25], ["H", "8g", 0.2152, 0.9582, 0.25]]}}, "notes_on_the_results": {"notes": ["Through its 2 As and 2 H, Be shares edges with 3 Be, and corners with 2 Be (Be–As–Be 91°). That count leaves out Rb.", "The relaxed crystal is itself among the listed phases, one from Alexandria.", "No moments survive from a start with parallel spins.", "The band gap is indirect, from Γ to the zone-boundary point k = (0, 1, 0). The least direct gap lies at the zone-boundary point k = (0, 1, 0). Here k is in the reciprocal axes of the conventional cell."]}, "run_times": {"relaxation_and_ground_state": ["The learned potential PET-MAD, first guess at the structure, which DFT may not use (12 atoms): 15 s on 4 vCPUs (AMD EPYC).", "r²SCAN single point, 2 runs (12 atoms): 10 s (180 k-points) and 12 s (48 k-points, spin-polarised) on 4 vCPUs (Intel Xeon).", "r²SCAN relaxation (12 atoms, 48 k-points, 6 steps): 12 s on 4 vCPUs (Intel Xeon).", "r²SCAN single point with band energies, 2 runs (12 atoms, 48 k-points): 6 s (bands at 8 k-points) and 14 s (bands at 70 k-points) on 4 vCPUs.", "Together these used 4.6 vCPU-minutes."]}}